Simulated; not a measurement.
{"formula": "Ag2ScInO4", "space_group": "P-3m1", "property": "effective masses", "method": {"name": "r²SCAN without spin–orbit coupling or phonons, as the bare bands' conductivity masses, averaged over each edge's carriers at 300 K", "program": "The DFT code and BoltzTraP2 26.3.1"}, "notes": ["A carrier's mass is the harmonic mean over directions.", "The distance to the next band is the least at one k-point, among the states within 0.1 eV of the edge.", "The remaining notes are on the crystal's structure and ground state.", "r²SCAN puts Cu's and Ag's filled d levels too high, so such a compound's gap is typically 0.8 to 1.5 eV too narrow, and can close."], "caution": "Some of these results are doubtful; see the notes after them.", "structure": {"cell": {"a": 3.243, "c": 12.524}, "sites": [["Ag", "2d", "1/3", "2/3", 0.246], ["Sc", "1a", 0, 0, 0], ["In", "1b", 0, 0, 0.5], ["O", "2d", "1/3", "2/3", 0.0805], ["O", "2d", "1/3", "2/3", 0.4126]], "relaxed_in": "r²SCAN", "starting_structure": "a calculated one from the Open Quantum Materials Database"}, "values": {"electron_mass_mₑ": 0.42, "electron_masses_by_direction_mₑ": {"in the ab plane": 0.43, "along c": 0.39}, "electron_density_of_states_mass_mₑ": 0.41, "effective_density_of_conduction_states_at_300_K_per_cm3": 6.5e+18, "conduction_bottom_at": "Γ", "distance_to_the_next_conduction_band_eV": 2.09, "hole_mass_mₑ": 1.2, "hole_masses_by_direction_mₑ": {"in the ab plane": 1.0, "along c": 1.6}, "hole_density_of_states_mass_mₑ": 5.6, "effective_density_of_valence_states_at_300_K_per_cm3": 3.3e+20, "valence_top_at": "L", "distance_to_the_next_valence_band_eV": 0.0}, "ground_state": {"method": "r²SCAN", "program": "dft", "energy_above_hull_meV_per_atom": 3, "magnetic_order": "none"}, "notes_on_the_results": {"notes": ["The gap of these bands, 1.26 eV, is well under HSE06's with spin–orbit coupling, 2.17, so their edges may be other states than the real ones, or have other shapes."], "on_the_method": {"known_error": "These bands' gap is far from HSE06's, which our tests don't cover, and a light band's mass can then be off by a factor of two or more."}}, "run_times": {"this_property": ["r²SCAN single point with band energies (8 atoms, 98 k-points, bands at 77 k-points): 8 s on 4 vCPUs (AMD EPYC).", "r²SCAN single point with band energies, 4 runs (8 atoms, 98 k-points): from 6 s (bands at 257 k-points) to 7 s (bands at 320 k-points) on 16 vCPUs (AMD EPYC), summing to 27 s.", "BoltzTraP2, band interpolation and Boltzmann transport (8 atoms, 3 bands, 555 irreducible k-points): 11 s on 4 vCPUs (Intel Xeon).", "Together these used 8.5 vCPU-minutes."]}}